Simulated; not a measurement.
{"material": "amorphous SiO₂/largely crystalline HfO₂ with an oxide layer of 50% Lu and 50% Pm", "family": "dipole layers between amorphous silica and largely crystalline hafnia", "design": {"dopant": "Lu", "codopant": "Pm", "share": 50}, "added_cations_1e14_per_cm2": {"Lu": 3.63, "Pm": 3.63}, "method": "Learned potentials made this structure. NEP89 quenched the two films, and PET-MAD relaxed them, and then, with every mass set to 25 u, melted the middle of the stack at 5000 K, held it at 3200 K for 4.5 ps, cooled it to 1400 K in 9 ps and then to 100 K, and relaxed it. r²SCAN in our DFT code at 500 eV (PAW, Γ point, dipole correction) then relaxed it for up to 12 steps, towards 0.12 eV/Å. Atoms tagged 0 stayed where the potentials put them, and those tagged 2 moved as one body. The undoped stacks' and crystalline oxides' values were calculated beforehand in our DFT code, with the same PAW files. A threshold shift is the vacuum step of a blank, which is the same stack with a layer of HfO₂, less this stack's. The learned potential is poor for open 4f shells, so it melted La in place of Pm, and only the DFT relaxation tells the two apart. There Pm is trivalent, with its 4f electrons held in the core, so their levels are left out of the gap.", "check_against_measurements": "This method missed its check: for six elements, differences between mean shifts were 0.32 V off, where 0.25 was allowed and predicting no change gives 0.44. That supports a large change's direction, and not its size. The other quantities are unchecked. No measured shift was compared for Lu. No measured shift was compared for Pm.", "limits": "There is no silicon channel, gate metal or fixed charge, and the layer was put at the interface by hand. The potentials have no explicit long-range electrostatics. PET-MAD's energies favour large dipoles more than r²SCAN's do, so it probably exaggerates differences between layers. The slab's free faces can set its gap. The melt's height is fixed by an assumed volume for each oxide, which the added thickness mostly repeats.", "note": "This is one small glass. Its step scatters from glass to glass by 0.6 to 1.2 V, depending on the layer, so only the mean of many is a prediction. A state's shares are as our DFT code divides it among the atoms, and another division would give other shares.", "caution": "Some of these results are doubtful; see the notes after them.", "zero_of_the_shifts": "The blank only adds HfO₂ to HfO₂, which should shift nothing, yet its vacuum step lies 0.26 ± 0.05 V from that of the stack with no layer, for an unknown cause. So the zero of these shifts is unsure by about that much, and those from the blank were mostly more negative than the measured ones.", "threshold_shift_of_all_cells_V": {"mean": -0.48, "standard_error": 0.073, "cells": 127, "mean_from_the_stack_with_no_layer": -0.215}, "r2SCAN": {"vacuum_step_hafnia_less_silica_eV": 0.107, "slab_gap_eV": 3.038, "highest_filled_state_shares": {"O": 0.95, "Si": 0.0, "Hf": 0.05, "Lu": 0.0, "Pm": 0.0}, "lowest_empty_state_shares": {"O": 0.34, "Si": 0.03, "Hf": 0.0, "Lu": 0.0, "Pm": 0.63}, "threshold_shift_V": -1.057, "largest_force_left_eV_per_angstrom": 0.028, "dopants": {"Lu": {"effective_coordination_number": 6.01, "oxygen_bond_angstrom": 2.27, "share_of_its_oxygens_on_Si": 0.45, "share_of_its_oxygens_on_Hf": 0.55}, "Pm": {"effective_coordination_number": 5.53, "oxygen_bond_angstrom": 2.405, "share_of_its_oxygens_on_Si": 0.65, "share_of_its_oxygens_on_Hf": 0.39}}, "Si_O_Si_bridges": 40, "oxygens_on_one_Si": 16, "O_O_bonds": 0}, "structure_from_the_learned_potentials": {"cell_angstrom": [10.5, 10.5, 29.0], "elements": "O O O O Si O O Si O O O Si O O Si O O Si O O O O O O O O O O Si O Si O Si O O Si O Si O O O O Si O Si O O Si O O Si Si Si O O Si O O O O O Si Si O Si Si O Si Si Si O O O O O O O O O O Hf Hf Hf Hf Hf O Hf O O Hf Hf O O O O O O O O Hf O O O Hf Hf O Hf O O Hf Hf O Hf O O Hf O O O O O O Hf O O Hf Hf Hf O O Hf Hf Hf O Hf O O O O O O O O O O Lu Lu Lu Pm O O Lu O Pm Pm O O O O O O O O Pm", "tags": "01000010101100001000110010110110011101110110101010101000111111100011011021212121222121112212122222112212122111122221211112211211211122221111122111111111111111111111", "positions_angstrom": [[1.927, 1.31, 7.612], [5.056, 0.338, 11.51], [3.949, 4.829, 5.841], [0.362, 1.265, 5.491], [1.901, 1.433, 5.979], [4.692, 8.739, 5.357], [7.119, 9.305, 11.88], [2.369, 4.428, 5.971], [2.664, 4.76, 13.426], [0.579, 6.617, 7.415], [3.031, 1.577, 10.497], [5.529, 9.306, 11.529], [9.398, 4.539, 7.192], [5.057, 4.369, 8.042], [8.849, 8.543, 6.037], [2.846, 0.21, 5.465], [2.577, 2.58, 14.947], [0.757, 1.27, 8.729], [10.086, 7.746, 5.316], [2.122, 8.178, 5.836], [2.858, 0.924, 16.845], [8.772, 4.305, 13.031], [7.41, 8.107, 5.404], [7.438, 3.297, 8.417], [5.658, 4.05, 12.973], [5.612, 6.641, 6.651], [5.47, 8.539, 9.978], [1.068, 2.491, 12.209], [5.364, 5.053, 6.611], [2.673, 4.105, 10.812], [5.823, 5.212, 11.871], [6.166, 9.104, 7.475], [8.04, 3.655, 6.94], [4.355, 5.887, 11.66], [0.058, 5.442, 9.532], [0.405, 9.62, 11.001], [9.86, 1.13, 7.924], [1.718, 1.747, 16.063], [6.976, 6.269, 12.392], [0.815, 2.612, 9.612], [2.357, 2.89, 5.418], [9.28, 10.056, 11.143], [8.516, 5.893, 12.901], [6.804, 4.389, 6.13], [2.874, 5.272, 11.93], [1.598, 4.3, 7.427], [6.464, 9.897, 16.195], [5.981, 8.136, 6.167], [9.127, 9.511, 13.78], [1.528, 5.65, 5.216], [4.576, 1.248, 10.248], [9.491, 1.085, 6.337], [6.078, 3.786, 9.196], [8.904, 10.156, 5.885], [3.611, 9.394, 7.663], [0.962, 7.053, 5.898], [5.419, 2.595, 10.044], [0.181, 8.092, 10.224], [9.416, 6.489, 11.609], [0.913, 10.488, 9.727], [6.41, 4.902, 10.337], [8.371, 10.25, 12.58], [4.001, 8.489, 13.973], [8.875, 8.168, 7.611], [4.966, 9.235, 8.554], [0.256, 5.11, 7.93], [4.674, 8.397, 12.495], [0.312, 6.52, 10.742], [3.306, 9.262, 6.064], [1.884, 2.693, 10.861], [4.978, 0.314, 8.999], [8.444, 2.309, 6.117], [2.53, 6.587, 23.722], [4.027, 10.056, 14.382], [2.526, 1.338, 23.724], [7.246, 3.009, 18.393], [6.028, 9.027, 23.78], [7.884, 5.62, 17.785], [4.275, 1.377, 21.77], [0.56, 5.36, 18.062], [9.529, 5.216, 22.25], [4.278, 2.63, 23.354], [0.779, 7.879, 23.352], [7.784, 6.722, 19.579], [7.777, 7.88, 23.352], [2.59, 5.673, 19.836], [0.567, 6.603, 19.656], [8.092, 0.311, 18.082], [7.777, 1.38, 21.769], [0.778, 2.629, 23.353], [0.845, 1.499, 19.721], [2.529, 9.028, 23.784], [5.571, 2.15, 15.26], [0.78, 4.101, 21.964], [0.774, 1.379, 21.768], [2.529, 3.779, 23.782], [9.527, 6.584, 23.722], [7.776, 6.63, 21.767], [6.285, 4.727, 15.7], [2.481, 9.77, 18.22], [6.026, 6.586, 23.722], [9.528, 3.775, 23.775], [0.626, 0.906, 15.182], [2.531, 10.466, 22.255], [4.761, 0.494, 15.932], [6.028, 1.337, 23.724], [6.028, 5.216, 22.251], [1.116, 9.538, 12.386], [9.404, 7.883, 19.882], [9.699, 9.32, 18.417], [6.354, 9.624, 18.477], [7.778, 9.353, 21.964], [6.028, 10.466, 22.254], [9.529, 9.024, 23.775], [6.029, 3.778, 23.779], [7.958, 1.588, 19.67], [4.276, 6.627, 21.765], [2.119, 2.938, 19.46], [9.727, 9.104, 16.362], [4.554, 10.144, 17.852], [4.209, 3.683, 17.438], [4.278, 4.101, 21.965], [4.278, 7.878, 23.352], [8.927, 3.024, 15.677], [3.411, 7.925, 18.43], [7.779, 2.63, 23.353], [3.398, 7.25, 16.431], [6.031, 4.474, 17.704], [4.278, 9.351, 21.965], [2.148, 8.837, 16.381], [2.323, 4.256, 18.068], [4.481, 6.759, 19.629], [9.53, 10.466, 22.252], [0.782, 9.352, 21.966], [2.529, 5.216, 22.252], [7.778, 4.102, 21.963], [6.337, 0.324, 20.046], [7.798, 8.194, 18.02], [7.899, 1.171, 13.182], [9.541, 0.18, 20.159], [5.088, 6.356, 17.626], [9.529, 1.334, 23.725], [0.777, 6.627, 21.768], [0.63, 0.34, 18.055], [6.02, 5.36, 19.924], [9.366, 3.962, 17.703], [0.816, 9.216, 14.621], [7.242, 3.189, 14.235], [7.284, 7.239, 15.897], [9.402, 5.412, 20.128], [4.922, 7.641, 15.082], [4.136, 4.022, 15.005], [2.349, 0.061, 20.091], [0.506, 3.56, 14.039], [8.629, 0.542, 15.703], [1.022, 2.987, 16.91], [6.022, 8.047, 19.797], [1.665, 6.333, 11.55], [2.574, 7.8, 14.188], [0.975, 8.337, 18.737], [9.69, 2.65, 19.322], [2.74, 5.436, 16.223], [8.823, 6.594, 14.3], [8.256, 8.173, 9.678]]}, "structure_after_r2SCAN": {"cell_angstrom": [10.5, 10.5, 29.0], "elements": "O O O O Si O O Si O O O Si O O Si O O Si O O O O O O O O O O Si O Si O Si O O Si O Si O O O O Si O Si O O Si O O Si Si Si O O Si O O O O O Si Si O Si Si O Si Si Si O O O O O O O O O O Hf Hf Hf Hf Hf O Hf O O Hf Hf O O O O O O O O Hf O O O Hf Hf O Hf O O Hf Hf O Hf O O Hf O O O O O O Hf O O Hf Hf Hf O O Hf Hf Hf O Hf O O O O O O O O O O Lu Lu Lu Pm O O Lu O Pm Pm O O O O O O O O Pm", "tags": "01000010101100001000110010110110011101110110101010101000111111100011011021212121222121112212122222112212122111122221211112211211211122221111122111111111111111111111", "positions_angstrom": [[1.927, 1.31, 7.612], [5.09, 0.255, 11.487], [3.949, 4.829, 5.841], [0.362, 1.265, 5.491], [1.901, 1.433, 5.979], [4.692, 8.739, 5.357], [7.205, 9.238, 11.646], [2.369, 4.428, 5.971], [2.559, 4.564, 13.364], [0.579, 6.617, 7.415], [3.053, 1.543, 10.508], [5.589, 9.233, 11.423], [9.398, 4.539, 7.192], [5.057, 4.369, 8.042], [8.849, 8.543, 6.037], [2.846, 0.21, 5.465], [2.668, 2.263, 14.649], [0.757, 1.27, 8.729], [10.086, 7.746, 5.316], [2.122, 8.178, 5.836], [2.986, 0.626, 16.566], [8.885, 4.209, 12.869], [7.41, 8.107, 5.404], [7.438, 3.297, 8.417], [5.63, 3.845, 12.82], [5.612, 6.641, 6.651], [5.472, 8.472, 9.903], [1.02, 2.322, 12.152], [5.364, 5.053, 6.611], [2.612, 4.063, 10.771], [5.773, 5.113, 11.846], [6.166, 9.104, 7.475], [8.04, 3.655, 6.94], [4.294, 5.785, 11.694], [0.05, 5.366, 9.515], [0.491, 9.522, 10.85], [9.86, 1.13, 7.924], [1.834, 1.416, 15.769], [6.944, 6.102, 12.449], [0.806, 2.589, 9.611], [2.357, 2.89, 5.418], [9.366, 9.98, 10.961], [8.54, 5.779, 12.794], [6.804, 4.389, 6.13], [2.793, 5.195, 11.929], [1.598, 4.3, 7.427], [6.611, 9.664, 15.839], [5.981, 8.136, 6.167], [9.203, 9.338, 13.533], [1.528, 5.65, 5.216], [4.594, 1.214, 10.262], [9.491, 1.085, 6.337], [6.069, 3.762, 9.19], [8.904, 10.156, 5.885], [3.611, 9.394, 7.663], [0.962, 7.053, 5.898], [5.44, 2.557, 10.032], [0.208, 8.008, 10.092], [9.306, 6.495, 11.453], [1.001, 10.432, 9.622], [6.366, 4.898, 10.308], [8.458, 10.136, 12.386], [4.1, 8.221, 13.773], [8.875, 8.168, 7.611], [4.966, 9.235, 8.554], [0.256, 5.11, 7.93], [4.849, 8.204, 12.34], [0.273, 6.466, 10.691], [3.306, 9.262, 6.064], [1.875, 2.629, 10.862], [4.993, 0.303, 8.995], [8.444, 2.309, 6.117], [2.649, 6.195, 23.355], [4.064, 9.789, 14.161], [2.645, 0.946, 23.358], [7.363, 2.667, 18.084], [6.147, 8.635, 23.414], [7.98, 5.286, 17.452], [4.394, 0.985, 21.404], [0.675, 5.033, 17.704], [9.648, 4.824, 21.884], [4.397, 2.239, 22.988], [0.898, 7.487, 22.986], [7.909, 6.39, 19.235], [7.896, 7.488, 22.985], [2.707, 5.308, 19.468], [0.683, 6.263, 19.301], [8.23, -0.01, 17.719], [7.896, 0.988, 21.403], [0.898, 2.237, 22.986], [0.969, 1.154, 19.383], [2.648, 8.636, 23.417], [5.679, 1.899, 14.973], [0.899, 3.709, 21.598], [0.893, 0.987, 21.402], [2.648, 3.387, 23.415], [9.646, 6.192, 23.356], [7.894, 6.238, 21.401], [6.401, 4.479, 15.433], [2.604, 9.443, 17.894], [6.146, 6.194, 23.356], [9.648, 3.383, 23.409], [0.704, 0.606, 14.92], [2.65, 10.074, 21.889], [4.897, 0.231, 15.648], [6.147, 0.946, 23.358], [6.147, 4.824, 21.885], [1.224, 9.365, 12.207], [9.522, 7.53, 19.529], [9.831, 8.984, 18.072], [6.486, 9.286, 18.112], [7.897, 8.961, 21.598], [6.147, 10.074, 21.888], [9.648, 8.632, 23.409], [6.148, 3.386, 23.412], [8.088, 1.226, 19.332], [4.395, 6.236, 21.399], [2.264, 2.567, 19.124], [9.871, 8.851, 16.043], [4.677, 9.751, 17.494], [4.326, 3.355, 17.119], [4.397, 3.709, 21.598], [4.397, 7.486, 22.986], [9.038, 2.708, 15.404], [3.512, 7.593, 18.153], [7.898, 2.239, 22.986], [3.506, 6.922, 16.176], [6.138, 4.128, 17.453], [4.397, 8.959, 21.599], [2.259, 8.509, 16.08], [2.443, 3.925, 17.776], [4.613, 6.436, 19.301], [9.649, 10.074, 21.886], [0.901, 8.96, 21.599], [2.648, 4.824, 21.886], [7.897, 3.71, 21.597], [6.462, -0.036, 19.675], [7.912, 7.85, 17.657], [7.98, 1.033, 12.995], [9.657, -0.191, 19.799], [5.224, 6.058, 17.298], [9.648, 0.942, 23.358], [0.896, 6.235, 21.401], [0.762, 0.016, 17.72], [6.128, 4.993, 19.548], [9.473, 3.645, 17.455], [0.892, 8.922, 14.401], [7.349, 2.982, 14.018], [7.259, 6.81, 15.683], [9.515, 5.046, 19.74], [5.039, 7.381, 14.861], [4.215, 3.71, 14.753], [2.464, -0.3, 19.753], [0.556, 3.311, 14.011], [8.747, 0.237, 15.433], [1.12, 2.683, 16.576], [6.152, 7.705, 19.457], [1.579, 6.258, 11.558], [2.702, 7.469, 13.89], [1.089, 7.99, 18.384], [9.812, 2.297, 19.029], [2.865, 5.117, 15.976], [8.913, 6.484, 14.168], [8.33, 8.162, 9.695]]}, "notes_on_the_results": {"known_limit": "Where our DFT code holds a lanthanide's 4f shell in the core, it uses pslibrary's PAW files with an added f projector. That projector was set by agreement with VASP, so a repeat in VASP isn't wholly independent. "}, "run_times": ["melt and quench of 2 cells with the learned potential PET-MAD, 64 runs (164 atoms): 2,799 to 5,466 s each on 4 vCPUs (AMD EPYC, Intel Xeon).", "r²SCAN relaxation in our DFT code, 128 runs (164 atoms): 192 to 1,588 s each on 16 vCPUs (AMD EPYC, Intel Xeon).", "HSE06 single point in our DFT code, 4 runs (164 atoms): 889 to 1,066 s each on 16 vCPUs (Intel Xeon)."]}